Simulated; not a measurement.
{"formula": "K3U4O12", "space_group": "R-3m", "property": "magnetic ground state among collinear orders", "method": {"name": "r²SCAN+U (U = 1 eV on uranium)", "program": "dft", "known_error": "On oxides and halides of Ce and uranium we have tested it on only two measured magnets, which are too few to give its error."}, "notes": ["The moments are spins alone, and a site's is that within a sphere whose radius is about 0.4 of its atom's shortest bond.", "A label such as U2 counts that element's sites, in the structure's order.", "The values with spin–orbit coupling rest on a further run, with no atom moved and the spins started along c. All the others leave it out. A small change in an actinide's spin doesn't show that the coupling matters little.", "The moments on uranium are the spins alone, without the orbital moment, which opposes the spin and is usually as large or larger. The real moments on uranium, and their order, may be quite different, or they may vanish.", "In our tests on UO₂, CeO₂ and CeF₃, the gap in r²SCAN+U was about 1 to 3 eV too narrow (against the measured gaps in Chen and Kaltsoyannis, J. Phys. Chem. C 126, 11426, 2022; Lukens et al., Chemical Science, 2023; and Itoh et al., Journal of Luminescence, 2009).", "With spin–orbit coupling a gap in r²SCAN+U is usually too narrow, so it needn't be nearer the real one than the gap without.", "With a U, an order of the f orbitals can distort a crystal far more than it really does."], "caution": "Some of these results are doubtful; see the notes after them.", "values": {"magnetic_order": "antiferromagnetic", "kind_of_order_is_decided_in_this_method": true, "net_moment_μB_per_formula_unit": 0.0, "site_moments_μB": {"U2": [0.92, -0.92]}, "with_spin_orbit": {"sizes_of_spin_moments_μB": {"U": {"from": 0.03, "to": 0.86}}}, "without_it_on_the_same_k_points": {"sizes_of_spin_moments_μB": {"U": {"from": 0.03, "to": 0.92}}}, "list_of_orders": [{"order": "the ground state's order (spins opposed in all of the U2–U2 pairs at 4.27 Å and none at 6.03 Å)", "energy_meV_per_magnetic_atom": -11.8}, {"order": "spins opposed in 2/3 of the U2–U2 pairs at 4.27 Å and 2/3 at 6.03 Å", "energy_meV_per_magnetic_atom": -7.9}, {"order": "spins opposed in 1/3 of the U2–U2 pairs at 4.27 Å and 2/3 at 6.03 Å", "energy_meV_per_magnetic_atom": -4.0}, {"order": "spins opposed in 1/3 of the U2–U2 pairs at 4.27 Å and 1/3 at 6.03 Å", "energy_meV_per_magnetic_atom": -3.8}, {"order": "parallel spins", "energy_meV_per_magnetic_atom": 0}]}, "structure": {"cell": {"a": 12.066, "c": 7.417}, "sites": [["K", "9d", 0.5, 0, 0.5], ["U", "3a", 0, 0, 0], ["U", "9e", 0.5, 0, 0], ["O", "18g", 0.2557, 0, 0.5], ["O", "18h", 0.0829, 0.9171, 0.1559]], "relaxed_in": "r²SCAN+U (U = 1 eV on uranium)", "starting_structure": "a calculated one from the Alexandria database"}, "ground_state": {"method": "r²SCAN+U", "program": "dft", "energy_above_hull_meV_per_atom": 23}, "notes_on_the_results": {"notes": ["By their coarse meshes of k-points, the list's energies can be several meV off.", "The crystal's relaxation began in space group Im-3m with 19 atoms in the primitive cell, and didn't keep that symmetry.", "Spins are opposed in all of the U2–U2 pairs at 4.27 Å and in none at 6.03 Å. The spins form alternating (001) layers, 2.5 Å apart. In the usual cubic axes of the undistorted crystal, they are (111) layers. The pairs that O bridges at over 140° are U–O–U at 4.27 Å (176°), all opposed.", "This is the lowest state found from six collinear starts. The list's distances and energies, per magnetic atom, are from rougher runs with fewer k-points, on the structure relaxed from parallel spins. With the full k-points, and relaxed only where that promised a gain, this state lies 11.8 meV per magnetic atom below parallel spins. Relaxing this order promised next to no gain, so its structure is the one to which the parallel start relaxed. The list leaves out the state without moments, which lies at +869. The atoms that count as magnetic here are 3/4 of the U.", "The electrons with a U may settle in several states, and this is the lowest that a search found in this cell. The orbitals with a U have less symmetry than the starting structure, and the atoms were free to follow. A run that starts from free atoms' orbitals, with high parallel spins, ends instead in a metal. That lies 9 meV per atom above the lowest state that a search of the orbitals finds, with both on a starting guess that a learned potential had relaxed and DFT hadn't.", "The ground state's band edges weren't searched for again with spin–orbit coupling, so its gap with that may be too wide."]}}